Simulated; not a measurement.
{"formula": "Sr4TeS3", "space_group": "R-3m", "property": "electric field gradients and quadrupole couplings", "method": {"name": "r²SCAN+rVV10", "program": "dft", "known_error": "In our tests on 74 crystals, 83 quadrupole couplings of various elements lay typically 10% from the measured ones, and within 25% four times in five, though small ones can be far off."}, "notes": ["The gradients are for atoms at rest. Vzz is the tensor's principal value of largest size. A coupling is the size of eQVzz/h, for the isotope's tabulated quadrupole moment Q (Stone, IAEA, INDC(NDS)-0833, 2021). A site's number counts its element's sites in the structure's order.", "Spin–orbit coupling is left out, which can move the gradients at and beside Te. In our tests it moved some heavy elements' by next to nothing, and Bi's in Bi₂Se₃ by over half.", "The remaining notes are on the crystal's structure and ground state.", "The gap in r²SCAN+rVV10 is typically 20 to 30% too narrow, by our tests.", "With spin–orbit coupling a gap in r²SCAN+rVV10 is usually too narrow, so it needn't be nearer the real one than the gap without."], "structure": {"cell": {"a": 4.357, "c": 42.986}, "sites": [["Sr", "6c", 0, 0, 0.127], ["Sr", "6c", 0, 0, 0.3812], ["Te", "3a", 0, 0, 0], ["S", "3b", 0, 0, 0.5], ["S", "6c", 0, 0, 0.2459]], "relaxed_in": "r²SCAN+rVV10", "starting_structure": "a calculated one from the Alexandria database"}, "values": {"sites": {"Sr1": {"Vzz_1e21_V_per_m2": 1.01, "asymmetry": 0.0, "isotope": "87Sr", "quadrupole_coupling_size_MHz": 7.48, "highest_NQR_line_MHz": 1.25}, "Sr2": {"Vzz_1e21_V_per_m2": -0.51, "asymmetry": 0.0, "isotope": "87Sr", "quadrupole_coupling_size_MHz": 3.79, "highest_NQR_line_MHz": 0.631}, "Te": {"Vzz_1e21_V_per_m2": 8.77, "asymmetry": 0.0}, "S1": {"Vzz_1e21_V_per_m2": -0.6, "asymmetry": 0.0, "Vzz_axis": "along c", "isotope": "33S", "quadrupole_coupling_size_MHz": 1.01, "highest_NQR_line_MHz": 0.507}, "S2": {"Vzz_1e21_V_per_m2": -0.63, "asymmetry": 0.0, "Vzz_axis": "along c", "isotope": "33S", "quadrupole_coupling_size_MHz": 1.05, "highest_NQR_line_MHz": 0.526}}}, "ground_state": {"method": "r²SCAN+rVV10", "program": "dft", "energy_above_hull_meV_per_atom": 31, "magnetic_order": "none"}, "notes_on_the_results": {"notes": ["By Löwdin's projections, S1's p orbital along the axis of Vzz holds 1.63 electrons, and the two across it 1.62 each on average; S2's p orbital along the axis of Vzz holds 1.63 electrons, and the two across it 1.61 each on average. These counts move charge from anions to cations, so they compare only between sites with like neighbours, and to about 0.03 electron. In our tests an imbalance of under 0.2 electron followed the gradient poorly."]}, "run_times": {"this_property": ["r²SCAN+rVV10 single point with electric field gradients (8 atoms, 196 k-points): 12 s on 4 vCPUs (AMD EPYC).", "r²SCAN+rVV10 single point (8 atoms, 196 k-points): 17 s on 4 vCPUs (AMD EPYC).", "Together these used 1.9 vCPU-minutes."]}}